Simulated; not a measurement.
{"compound": "Ga2Cl4H2", "formula": "H2Cl4Ga2", "g_per_mol": 283.3, "ligands_with_charges_guessed_from_their_bond_lengths": {"Cl": "[Cl-], bound 2 by 1 Cl, 2 by 1 Cl to 2 metal atoms", "H": "[H-], bound by 1 H"}, "crystal": "The start is a measured structure (at 143 K, Stefan Nogai and Hubert Schmidbaur, 2002, doi:10.1021/ic0203015; COD 4318449). As it's used here, it's in C2/c and is made of molecules, with 2 H2Cl4Ga2 in a primitive cell.", "method": "Plane-wave PAW DFT in VASP 6.6.1, at 520 eV, without spin–orbit coupling. rev-vdW-DF2 relaxed the crystal, with its cell and in its starting symmetry unless a mode at Γ proved clearly unstable, and the free molecule. r²SCAN-D4, r²SCAN+rVV10 and, in all but the dearest crystals, PBE0-D4 are single points on those structures. The compound is taken to stay this crystal and to evaporate whole: melting, other crystal forms, the loss of a ligand and decomposition weren't calculated, so a value doesn't show that it can be sublimed. Each molecule is in a cube that keeps it over 9 Å from its images, with a dipole correction. The crystal's k-mesh is 3×3×2 for its energies, in a primitive cell of 6.2×6.7×9.8 Å. PBE0's exact exchange is cut off at 7 Å in both phases. No other size of molecule was tried in the vapour. Every method shares rev-vdW-DF2's harmonic vibrations. The crystal has no thermal expansion or disorder, which overstates the entropy of sublimation and the pressure. The gas is ideal, with one conformer and any mirror image. Above its melting point the real pressure is the liquid's, which is lower. The vibrations come from finite differences, of 0.007 Å in the gas and 0.015 Å in the crystal, in a cell of 48 atoms at one k-point, with Phonopy and no dipole–dipole correction. Imaginary modes count as real, and none as under 8 cm⁻¹.", "known_errors": ["In a check against measurements, rev-vdW-DF2 met our marks for enthalpies and temperatures, but missed our mark for changes between like compounds. They're mostly halides, carbonyls, cyclopentadienyls and β-diketonates, with no amide or alkoxide. Some vibrations, single points and gases' shapes were redone after its first scores.", "On 69 measured crystals the enthalpy's mean error was 13% in rev-vdW-DF2, 13% in r²SCAN-D4, 19% in r²SCAN+rVV10 and 11% in PBE0-D4, with biases of +8%, +3%, +17% and +3%. Part of that is the measurements', as two of one compound differ by 13% on average, in the 39 that have several. In rev-vdW-DF2 the change between 92 like pairs was off by 14 kJ/mol (81% of its mean size), with the right sign in 40 of the 53 changes of 10 kJ/mol or more.", "On 29, the kelvins at which a measured pressure is reached were off by 8%, 12%, 8% and 12%, in that order of methods, and the pressures by a mean 1.0, 1.6, 1.0 and 1.7 powers of ten. For the 16 metal-organics, hypothetical packings included, log10 of the calculated pressure over the measured one averaged +1.2, +1.9, +0.1 and +2.4, and 9 M(acac)3's entropies of sublimation were 12 to 20% too high, which r²SCAN+rVV10's high enthalpies offset.", "Hypothetical packings were off by 24% in 25 enthalpies and 15% in 6 temperatures, in rev-vdW-DF2. The worst temperature, ZrBr4's, was off by -44%.", "A second DFT program, our DFT code, repeated 44 early crystals' static energies on the same structures. It differed by a mean 1.5% in r²SCAN+rVV10, but was always lower in rev-vdW-DF2: by 4 to 7% for compounds with carbon, and by up to 18% for halides.", "In small crystals, 680 eV (six tested) or finer grids (five) moved the static energies by 0.6% at most. Another 3 Å on the least vacuum and the mesh's least repeat (eleven) moved them by up to 0.3%, or 2% in SbI3. A larger cell for the vibrations moved six crystals' entropies by up to 1.6%, and their lowest optical modes by up to 7%, but in 39 whose first cell had forces of over 0.04 eV/Å it moved the entropy by up to 6%, and in 17 of those a low mode by 10 to 58%. ", "For a random 30 early molecules of over 35 atoms, a longer search of the gas's shapes, from another seed, gained at most 0.6 kJ/mol (0.3% of the static energy). "], "spin": {"net_unpaired_electrons": "0", "about": "No other spin of the crystal's own molecule was calculated. The monomer's spin was chosen separately."}, "sublimation": [{"change": "Ga2Cl4H2, crystal → Ga2Cl4H2, gas", "static_energy_kJ_per_mol": {"rev-vdW-DF2": 81.0, "r²SCAN-D4": 81.9, "r²SCAN+rVV10": 87.4, "PBE0-D4": 97.9, "range": "16.9 kJ/mol, 19% of their mean size"}, "enthalpy_at_298_K_kJ_per_mol": {"rev-vdW-DF2": 75.9, "r²SCAN-D4": 76.8, "r²SCAN+rVV10": 82.3, "PBE0-D4": 92.8, "range": "16.9 kJ/mol, 21% of their mean size"}, "entropy_at_298_K_and_1_bar_J_per_mol_K": 198, "zero_point_change_kJ_per_mol": -2.5}, {"change": "1/2 Ga2Cl4H2, crystal → GaCl2H (the monomer), gas", "static_energy_kJ_per_mol": {"rev-vdW-DF2": 87.8, "r²SCAN-D4": 94.4, "r²SCAN+rVV10": 99.1, "PBE0-D4": 101.0, "range": "13.2 kJ/mol, 14% of their mean size"}, "enthalpy_at_298_K_kJ_per_mol": {"rev-vdW-DF2": 82.4, "r²SCAN-D4": 89.0, "r²SCAN+rVV10": 93.7, "PBE0-D4": 95.6, "range": "13.2 kJ/mol, 15% of their mean size"}, "entropy_at_298_K_and_1_bar_J_per_mol_K": 173, "zero_point_change_kJ_per_mol": -3.3}], "vapour_pressure_over_the_crystal": {"°C": [-25, 25, 75], "log10_Pa": {"r²SCAN-D4": [-0.9, 1.9, 3.8], "r²SCAN+rVV10": [0.9, 3.0], "PBE0-D4": [-4.2, -0.9, 1.4]}, "K_at_which_it_is_133_Pa_(1_Torr)": {"rev-vdW-DF2": 300, "r²SCAN-D4": 304, "r²SCAN+rVV10": 326, "PBE0-D4": 367, "range": "67 K, 21% of their mean size"}, "share_of_the_molecules_there": {"Ga2Cl4H2": {"rev-vdW-DF2": 1.0, "r²SCAN-D4": 1.0, "r²SCAN+rVV10": 1.0, "PBE0-D4": 0.98}, "GaCl2H (the monomer)": {"rev-vdW-DF2": 0.0037, "r²SCAN-D4": 0.00041, "r²SCAN+rVV10": 0.00075, "PBE0-D4": 0.02}}}, "parts_of_the_first_static_energy_kJ_per_mol": {"parting_the_rigid_molecules_in_rev-vdW-DF2": 85.7, "their_relaxing_in_the_gas_in_rev-vdW-DF2": -4.7, "the_D4_term_of_r²SCAN-D4": 41.8, "the_D4_term_of_PBE0-D4": 89.2}, "in_rev-vdW-DF2": {"mean_bonds_Å": {"measured": {"Ga–Cl": 2.269}, "relaxed_crystal": {"Ga–Cl": 2.296}, "gas": {"Ga–Cl": 2.282}}, "crystal": {"density_g_per_cm3": 2.626, "short_contacts_between_molecules_Å": {"Cl···Cl": 3.59, "H···H": 2.43, "Cl···H": 3.09, "Ga···Cl": 3.25}, "lowest_optical_modes_at_Γ_cm-1": "17 49 50 50 52 55 58 70 70 73 87 93", "space_group": "C2/c", "hall_symbol": "-C 2yc", "cell_Å_and_degrees": [6.183, 11.895, 9.772, 90.0, 94.372, 90.0], "fractional_sites": "Ga 0.1982 0.1299 0.5793; Cl 0.8470 0.1106 0.5778; Cl 0.2579 0.1801 0.3535; H 0.3785 0.0552 0.6460"}, "gas": {"Ga2Cl4H2": {"search": "The learned potential OrbMol-v2 relaxed 8 shaken starts, with any groups turned, and no other isomer tried. DFT relaxed the shape that it has in the crystal's start, and the potential's lowest. They ended within 0.3 kJ/mol.", "ligand_atoms_at_bonding_distance": "Ga has 3 Cl and 1 H (×2)", "dipole_D": 0.0, "symmetry_within_0.3_Å": {"symmetry_number": 2}, "lowest_modes_cm-1": "6 79 88 112 144 147 178 260 279 290 399 402", "structure_Å": "Ga -1.132 0.044 1.215; Ga 1.132 -0.044 -1.215; Cl -1.982 1.984 1.504; Cl 1.982 -1.984 -1.504; Cl -1.199 -0.361 -1.104; Cl 1.199 0.361 1.104; H -1.465 -1.235 1.995; H 1.465 1.235 -1.995"}, "GaCl2H (the monomer)": {"search": "The learned potential OrbMol-v2 relaxed 24 shaken starts, with its groups turned and its ligands swung about the metal. DFT relaxed the shape that it has in the crystal's start, and the potential's lowest. They ended within 0.3 kJ/mol.", "net_unpaired_electrons": 0, "ligand_atoms_at_bonding_distance": "Ga has 2 Cl and 1 H", "dipole_D": 1.75, "symmetry_within_0.3_Å": {"symmetry_number": 2}, "lowest_modes_cm-1": "131 392 417 424 578 2007", "structure_Å": "Ga 0.399 0.270 -0.298; Cl -0.479 -1.563 -0.943; Cl -0.348 1.003 1.560; H 1.481 1.004 -1.106"}}}, "doubts": ["Some of these results are doubtful; see the notes after them."], "notes_on_the_results": {"doubts": ["Free Ga2Cl4H2 has 1 mode under 15 cm⁻¹ in size. Unless it's only a group's turning, such a mode swings too far in the harmonic model, and each may overstate the pressure two to four times."]}, "run_times": ["r²SCAN single point on a molecule, to choose its spin, in VASP, 2 runs (4 to 8 atoms): 30 to 44 s each on 16 vCPUs (AMD EPYC).", "rev-vdW-DF2 relaxation of a crystal and its cell in VASP (16 atoms): 141 s on 16 vCPUs (Intel Xeon).", "rev-vdW-DF2 force constants of a crystal by finite differences in VASP (48 atoms): 614 s on 16 vCPUs (AMD EPYC).", "phonons and free energies from the force constants, in Phonopy (16 atoms): 2 s on 4 vCPUs (AMD EPYC).", "single points on a crystal, up to r²SCAN+rVV10, in VASP (16 atoms): 193 s on 16 vCPUs (AMD EPYC).", "single points on a crystal, up to PBE0, in VASP (16 atoms): 1,022 s on 16 vCPUs (AMD EPYC).", "rev-vdW-DF2 single point on a molecule in its crystal's shape, in VASP (8 atoms): 119 s on 16 vCPUs (Intel Xeon).", "a search of a molecule's shapes, with the learned potential OrbMol-v2, 2 runs (4 to 8 atoms): 13 to 17 s each on 8 vCPUs (AMD EPYC).", "rev-vdW-DF2 relaxation of a molecule in VASP, 4 runs (4 to 8 atoms): 67 to 378 s each on 16 vCPUs (AMD EPYC, Intel Xeon).", "rev-vdW-DF2 force constants of a molecule by finite differences in VASP, 2 runs (4 to 8 atoms): 495 to 908 s each on 16 vCPUs (AMD EPYC, Intel Xeon).", "single points on a molecule, up to r²SCAN+rVV10, in VASP, 2 runs (4 to 8 atoms): 153 to 190 s each on 16 vCPUs (AMD EPYC, Intel Xeon).", "single points on a molecule, up to PBE0, in VASP, 2 runs (4 to 8 atoms): 76 to 93 s each on 16 vCPUs (AMD EPYC)."]}